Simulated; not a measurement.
{"formula": "RbLiHfS3", "space_group": "Cmcm", "property": "point defect", "of": {"defect": "Co on Hf's site"}, "method": {"name": "r²SCAN supercell at one k-point, searched from several starting structures in PBEsol, corrected for its size, and set against HSE06's band edges", "program": "VASP 6.6.1, with our DFT code for the band edges and the permittivity, and pydefect 0.10.1 for the correction", "known_error": "Twenty-nine levels of Ti to Cu, nearly all in tetrahedral semiconductors, were 0.2 eV from measured ones on average, but both in gaps of over 3.5 eV were 0.8 too high; formation energies were 0.5 eV off for Schottky and Frenkel pairs, nearly all in halides, and a like calculation of neutral oxygen vacancies was 0.8 eV off."}, "notes": ["Charges from +3 to −3 were calculated, in a supercell of 60 atoms whose images lie 10.0 Å apart. There, at one mean-value k-point, away from Γ, VASP relaxed 42 defect structures with PBEsol, and then, with r²SCAN, the best at each charge that the defect held. A relaxation stops, often at its first step in the second functional, once it is predicted to gain under 4 meV more in the first or 8 meV in the second, and that gain is counted. One that runs out of steps may have up to 50 meV left. The size correction (after Kumagai and Oba) uses a static permittivity of 7 to 42 by axis.", "The remaining notes are on the crystal's structure and ground state.", "The gap in r²SCAN is typically 20 to 30% too narrow, by our tests."], "caution": "Some of these results are doubtful; see the notes after them.", "structure": {"cell": {"a": 3.789, "b": 14.504, "c": 9.967}, "sites": [["Rb", "4c", 0, 0.2624, 0.25], ["Li", "4c", 0, 0.5432, 0.25], ["Hf", "4a", 0, 0, 0], ["S", "4c", 0, 0.9517, 0.25], ["S", "8f", 0, 0.3837, 0.5433]], "relaxed_in": "r²SCAN", "starting_structure": "a calculated one, made by putting other elements into a structure from the Materials Project or the Crystallography Open Database and relaxing it with the learned potential PET-OMat"}, "values": {"host_band_gap_eV": 2.51, "stable_charges": [2, 1, 0, -1, -2, -3], "transition_levels": [{"charges": "+2/+1", "above_valence_band_eV": 0.38, "below_conduction_band_eV": 2.13}, {"charges": "+1/0", "above_valence_band_eV": 0.6, "below_conduction_band_eV": 1.92}, {"charges": "0/-1", "above_valence_band_eV": 0.72, "below_conduction_band_eV": 1.8}, {"charges": "-1/-2", "above_valence_band_eV": 1.24, "below_conduction_band_eV": 1.27}, {"charges": "-2/-3", "above_valence_band_eV": 2.42, "below_conduction_band_eV": 0.1}], "formation_energy_with_fermi_level_at_valence_band_top_eV": {"+3": 1.11, "+2": 1.11, "+1": 1.49, "0": 2.08, "-1": 2.8, "-2": 4.04, "-3": 6.46}, "formation_energy_with_fermi_level_in_mid_gap_eV": 1.53, "growth_for_these_energies": {"favours_the_defect": "most", "chemical_potentials_from_elements_at_0_K_eV": {"Co": -1.06, "Hf": -5.57}, "in_equilibrium_with": ["the phases into which the crystal would decompose, in its place", "solid Li₂HfS₃ from Alexandria", "solid Rb₂HfS₃ from Alexandria", "solid Li₂S from the Materials Project", "solid LiCoS₂ from the Materials Project", "solid Rb₂HfS₄ from the Materials Project"]}, "unpaired_electrons": {"+2": null, "+1": 2, "0": 3, "-1": 2, "-2": 3, "-3": 2}, "capture_of_a_carrier": {"charge_before": -1, "captures": "electron", "zero_phonon_line_eV": 1.27, "relaxation_energy_eV": 0.75, "mean_phonon_energy_meV": 33, "huang_rhys_factor": 23.0, "classical_barrier_to_nonradiative_capture_eV": 0.09, "emission_peak_if_radiative_eV": 0.52, "emission_width_at_300_K_eV": 0.49}}, "ground_state": {"method": "r²SCAN", "program": "our DFT code", "energy_above_hull_meV_per_atom": 6, "magnetic_order": "none"}, "notes_on_the_results": {"notes": ["Aligned by the mean electrostatic potential, HSE06's valence-band top lies 0.34 eV below r²SCAN's, and its conduction-band bottom 0.21 eV above r²SCAN's, whose gap is 1.96 eV with the supercell's settings. These values leave out spin–orbit coupling, which narrows the ground state's gap by 0.02 eV. Unless it is said below, a deep level stays put while those edges move, so its depth changes by that edge's shift.", "At a charge of −1, with two unpaired electrons and 86% of the atoms' spin on one Co, it has 6 S at 2.40 to 2.74 Å, where Hf had 6 S at 2.58 Å. At a charge of −2, with three unpaired electrons and 90% of the atoms' spin on one Co, it has 5 S at 2.43 to 2.62 Å, where Hf had 6 S at 2.58 Å (of which 1 S is now 3.01 Å away). At a charge of 0, with three unpaired electrons and 79% of the atoms' spin on one Co, it has 5 S at 2.23 to 2.37 Å, where Hf had 6 S at 2.58 Å (of which 1 S is now 3.28 Å away), and lies 0.4 Å off the site. At a charge of +1, with two unpaired electrons and 87% of the atoms' spin on one Co, it has 5 S at 2.25 to 2.36 Å and 1 Li at 2.69 Å, where Hf had 6 S at 2.58 Å (of which 1 S is now 3.36 Å away), and lies 0.6 Å off the site, and 2 S atoms have moved 0.7 to 0.8 Å towards the defect's site, and two S have formed a bond of 2.10 Å. At a charge of −3, with two unpaired electrons and 92% of the atoms' spin on one Co, it has 3 S at 2.33 to 2.52 Å and 1 Li at 2.68 Å, where Hf had 6 S at 2.58 Å (of which 3 S are now 2.95 to 3.37 Å away), and lies 0.7 Å off the site.", "These energies put the crystal 6 meV per atom above its competing phases of other formulas, which is within the functional's error, so it is taken as level with them, which narrows the chemical potentials' range or fixes them.", "At a charge of −1 the defect can capture an electron from the conduction-band bottom, which frees 1.27 eV. The atoms then move, by 3.4 amu^½ Å in mass-weighted distance, and give 0.75 eV to phonons, so the emission peaks at 0.52 eV. Of that relaxation, 0.26 eV is the correction for the cell's size, mostly for the ions' polarisation beyond it. The motion and its forces are only those within the cell. By the forces that set off that motion, the phonons' mean energy is 33 meV, and so the Huang–Rhys factor is 23. That makes the band 0.37 eV wide at half its height in the cold, and 0.49 eV at 300 K. The two states' parabolas cross 0.09 eV up, which is the classical barrier to capture without light. Any error in HSE06's gap passes into these energies. Stiff modes rule the phonons' mean energy, so the Huang–Rhys factor is a lower bound. This isn't the light of a transition within Co's own d or f shells, which wasn't calculated. In our tests in GaN, this method's emission peaks were 0.15 to 0.9 eV too low.", "At a charge of −3 at least one starting structure didn't settle, or rearranged the whole cell, and is left out. Where Co has a partly filled d or f shell, its levels are less sure, since r²SCAN misplaces such a shell. The spin isn't settled, since with three unpaired electrons the charge of +2 lies only about 0.01 eV higher than with one. That near the conduction-band bottom, and at so high a charge, (−2/−3) may not lie in the gap at all, given the error of the correction for the cell's size.", "With the Fermi level less than 0.49 eV below the conduction-band bottom its energy is below zero, so it would form until it had pushed the Fermi level back.", "The level (−2/−3) lies inside r²SCAN's own conduction band, and would leave the gap if it moved with that edge to HSE06's. The charges +1 and 0 are stable by 0.11 eV at most, which is within this method's error, so they may not all be stable. Its structure at a charge of +2 isn't described here, and may differ by bonds that are broken or made. Only the nearest neighbours are listed, so longer bonds may be left out. HSE06 often makes so wide a gap too narrow, by a few tenths of an eV or, in the widest, by over 2 eV, so levels may lie further from one edge or both than is given, and one just inside the true gap may be missed. The edges' error also passes into the formation energies of charged states, and of those with a shallow or localised carrier.", "Another form of this crystal is 2 meV per atom lower, so this one may be unstable to a distortion that this supercell can't hold."]}, "run_times": {"this_property": ["Our DFT code, r²SCAN single point (12 atoms, 48 k-points): 9 s on 4 vCPUs (AMD EPYC).", "Our DFT code, HSE06 single point with band energies (12 atoms, 48 k-points, bands at 3 k-points): 77 s on 16 vCPUs (AMD EPYC).", "Our DFT code, r²SCAN single point with band energies (12 atoms, 80 k-points, bands at 4 k-points): 11 s on 4 vCPUs (AMD EPYC).", "Our DFT code, r²SCAN DFPT Γ-point phonons, permittivity and Born charges with their ground state (12 atoms, 81 k-points, 375-point k-mesh for the density and further k-points of its own for the field's response): 87 s on 16 vCPUs (AMD EPYC).", "pydefect, finite-size charge corrections, 51 runs: 2 to 5 s each on 4 vCPUs, summing to 2.2 min.", "Its runs, timed or not, include those on the perfect crystal, and any on an element, but not those behind its hull of competing phases."]}}